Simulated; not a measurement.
{"formula": "Ca3ZrNb2N6", "space_group": "C2/m", "property": "plasma frequency and Fermi velocity", "method": {"name": "r²SCAN", "program": "The DFT code and BoltzTraP2 26.3.1", "known_error": "In our tests on 28 metals, its plasma frequencies missed the measured ones by 13% in the median and were mostly too high, most of all in the magnets Fe and FeSn, at 1.7 and 2.6 times the measured."}, "notes": ["BoltzTraP2 interpolated the bands from 433 irreducible k-points. The sums over the Fermi surface are at 300 K, without spin–orbit coupling. The plasma frequency is Drude's, unscreened. All electrons are taken to have one mean free path λ, which isn't calculated. Correlations that make electrons heavier are left out."], "structure": {"cell": {"a": 5.574, "b": 9.651, "c": 5.856, "beta": 108.49}, "sites": [["Ca", "2a", 0, 0, 0], ["Ca", "4g", 0, 0.3331, 0], ["Zr", "2d", 0, 0.5, 0.5], ["Nb", "4h", 0, 0.1666, 0.5], ["N", "4i", 0.2305, 0, 0.714], ["N", "8j", 0.2416, 0.3297, 0.7139]], "relaxed_in": "r²SCAN", "starting_structure": "a calculated one from the Alexandria database"}, "values": {"plasma_frequency_eV": 4.03, "rms_fermi_velocity_1e5_m_per_s": 5.06, "resistivity_times_mean_free_path_1e-16_ohm_m2": 15.9, "lowest_plasma_frequency_eV": 3.37, "highest_plasma_frequency_eV": 4.4, "resistivity_times_mean_free_path_along_best_axis_1e-16_ohm_m2": 13.5, "resistivity_times_mean_free_path_along_worst_axis_1e-16_ohm_m2": 21.7}, "ground_state": {"method": "r²SCAN", "program": "dft", "energy_above_hull_meV_per_atom": 23, "magnetic_order": "none"}, "notes_on_the_results": {"notes": ["The plasma frequency is 4.40 eV along b, 4.24 at 12° from a and 3.37 at 12° from the normal to the ab plane, with a root mean square of 4.03. On their own k-mesh, these sums have 0.30 states per eV and atom at the Fermi level.", "The resistivity times λ is 13.5 × 10⁻¹⁶ Ω m² along b, 14.4 at 12° from a and 21.7 at 12° from the normal to the ab plane, with a harmonic mean of 15.9."]}, "run_times": {"this_property": ["r²SCAN single point with band energies, 3 runs (12 atoms, 288 k-points): from 10 s (bands at 160 k-points) to 21 s (bands at 433 k-points) on 16 vCPUs (AMD EPYC), summing to 47 s.", "BoltzTraP2, band interpolation and Boltzmann transport, 2 runs (12 atoms, 3 bands): 4 s (160 irreducible k-points) and 4 s (433 irreducible k-points) on 4 vCPUs (AMD EPYC).", "Together these used 13 vCPU-minutes."]}}